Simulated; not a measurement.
{"formula": "PdInTiTe3", "space_group": "P2_1/m", "property": "optical response and colour of a metal", "method": {"name": "r²SCAN+rVV10", "program": "dft", "known_error": "In our tests on 21 metals, its reflectance near 633 nm missed the measured one by 4 percentage points in the median, but by 19 to 28 in copper, TiN and AuAl₂, and in an earlier test by 38 in VN."}, "notes": ["The spectrum is that of independent particles, without local fields or spin–orbit coupling. The free electrons' damping isn't calculated, but taken as 0.1 eV. The transitions between bands are smeared by 0.1 eV, and their lifetimes, which would smooth peaks and dips, are left out.", "A reflectance is a flat surface's at normal incidence, and the colour is that of its mirror reflection in daylight. They and ε are means over polarisations. The film is free-standing and has that mean ε, and the sunlight is AM1.5G. The sphere is far smaller than the wavelength, and a value for a range is a mean over photon energy.", "The lowest plasmon is taken as the first energy at which ε₁ rises through zero with an ε₂ under 2, or under 5 if that zero is sharp. The strongest peak of energy loss can lie far higher. Over 8 eV ε₁ often grazes zero, so the plasmon can be many eV wide, and another zero could have counted. Its energy hasn't been tested against measurement."], "values": {"unscreened_plasma_energy_of_free_electrons_eV": 2.05, "least_unscreened_plasma_energy_over_polarisations_eV": 1.0, "polarisation_of_plasmon_and_onset": "in the direction in which the crystal conducts best", "lowest_plasmon_eV": 15.67, "interband_onset_eV": null, "reflectance_percent": {"450 nm": 46, "550 nm": 48, "633 nm": 48, "650 nm": 48}, "permittivity_at_633_nm": {"ε1": 8.0, "ε2": 19}, "interband_ε2": {"0.5 eV": 23, "0.75 eV": 14, "1 eV": 14, "1.25 eV": 17, "1.5 eV": 18, "2 eV": 19, "3 eV": 14, "5 eV": 8.1}, "colour_CIELAB": {"L*": 75, "a*": -2, "b*": 2, "C*": 3}, "sunlight_absorbed_by_an_opaque_piece_percent": 52, "daylight_through_a_10_nm_film_percent": 25, "width_of_hyperbolic_range_eV": 0.2, "absorption_of_a_small_sphere_in_water_um2_per_um3": {"400 to 700 nm": 13, "700 to 1350 nm": 4.6}, "mean_interband_ε2_from_800_to_2500_nm": 16}, "structure": {"cell": {"a": 8.334, "b": 3.861, "c": 10.237, "beta": 110.92}, "sites": [["Pd", "2e", 0.0846, 0.25, 0.1082], ["In", "2e", 0.2791, 0.25, 0.7866], ["Ti", "2e", 0.7169, 0.25, 0.679], ["Te", "2e", 0.0683, 0.25, 0.3606], ["Te", "2e", 0.5533, 0.25, 0.3795], ["Te", "2e", 0.7313, 0.25, 0.9502]], "relaxed_in": "r²SCAN+rVV10", "starting_structure": "a calculated one from the Alexandria database"}, "ground_state": {"method": "r²SCAN+rVV10", "program": "dft", "energy_above_hull_meV_per_atom": 104, "magnetic_order": "none"}, "notes_on_the_results": {"notes": ["The free electrons' plasma energy is 2.05 eV (3.1 along b, 1.4 at 10° from c and 1.0 nearly perpendicular to the bc plane). The plasmon is given for light polarised in the direction in which the crystal conducts best. That polarisation's ε₁ first rises through zero at 0.90 eV, but with an ε₂ of 16 that is too damped to count as a plasmon. The lowest zero that is sharp, or has little loss, is the plasmon at 15.67 eV.", "Up to 8 eV, the mean ε₂ of the transitions between bands has a local peak of 19 at 1.9 eV. For light polarised in the direction in which the crystal conducts best, the ε₂ of the transitions between bands is already over 1 at 0.3 eV, the lowest energy that is looked at, so no onset is given. A clear window, in which it stays under 1 just above the plasmon, is looked for only where the plasmon lies under 5 eV.", "At 633 nm, depending on the polarisation, the reflectance runs from 44 to 51%, a contrast of 7 points.", "The absorption of a small sphere of it in water has no strong, clear peak between 0.5 and 5 eV, but rises to 63 μm² per μm³ by 5 eV. The sphere's plasmon needs ε₁ near −3.5 and a small ε₂.", "From 0.49 eV to 0.69 eV the crystal is hyperbolic: ε₁ is negative for one polarisation and positive for another, and in both larger in size than ε₂. The loss matters least at 0.60 eV, where ε is −32 + 24i along b and 19 + 12i at 6° from a. Its lower end is set by the positive ε₁, and just beyond it ε is 14 + 15i at 4° from a. Its upper end is set by the negative ε₁, and just beyond it ε is −16 + 17i along b."]}, "run_times": {"this_property": ["r²SCAN+rVV10 single point with independent-particle optics (12 atoms, 192 k-points, 197 bands, k·p interpolation between the k-points): 77 s on 16 vCPUs (AMD EPYC)."]}}